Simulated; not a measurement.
{"material": "Mg₂La on β-Ga₂O₃(001)", "family": "contacts to zinc oxide and gallium oxide", "design": {"semiconductor": "beta-Ga2O3", "face": "(001)", "contact": "Mg2La"}, "name": "Mg₂La on β-Ga₂O₃(001)", "semiconductor": "beta-Ga2O3", "semiconductor_face": "(001)", "contact": "Mg2La", "contact_structure": "relaxed from COD 2206344", "contact_space_group": "Fd-3m", "spin": "none, so any magnetic order is left out", "terminating_element": null, "segregated_element": null, "method": "Periodic cells of alternating semiconductor and contact, each with two interfaces and its own orientation of the contact, which takes the strain. The learned potential PET-MAD chose each cell's endings and arrangement. The DFT code then relaxed all but the semiconductor's middle in r²SCAN (PAW, 480 eV). A barrier joins r²SCAN's Fermi level to the bulk's HSE06 band edges through the electrostatic potential in that middle. It and the interface energy are means of the cell's two interfaces. The interface energy is against the bulk semiconductor and the strained contact, whose strain energy is the learned potential's, at the chemical potentials given, which are in the middle of any range that is left free, and against the pure element for any added atoms. That with no reservoir has each cell at the potentials that favour it least, of those that the two crystals allow. A relaxation has settled once its forces are under 0.12 eV/Å and the next step promises under 0.03 eV, or once they are under 0.35 eV/Å and two steps have gained under 0.03 eV.", "check_against_measurements": {"summary": "This method failed its comparison with measurements on such contacts. Against published electron barriers of 28 contacts on ZnO and β-Ga₂O₃, it was 0.57 eV off (root mean square), and 0.28 eV too low on average. The difference between two contacts was 0.75 eV off, which is worse than the 0.25 eV of predicting none, as it makes barriers vary with the metal far more than measured ones do. Compounds and interface energies are unchecked. That comparison came before the search was made to favour stoichiometric faces, and a rerun of most of its cases was still worse than predicting none. The calculated gaps of ZnO and β-Ga₂O₃ are only 2.50 and 4.19 eV, against a measured 3.35 (as quoted in Allen's thesis, University of Canterbury, 2008) and 4.88 (as quoted by Mock et al., Physical Review B 96, 245205, 2017), so hole barriers are probably too low. So these values are this method's, and aren't known to be a real contact's.", "properties": {}}, "notes": ["every interface is clean and at 0 K; the search lets the outer 3 to 4 Å of each crystal mix, which for a reactive metal can take up most or all of the contact, as that may be only 11 Å thick", "the search is short and can miss the lowest arrangement, and the barriers have no image lowering or band bending", "the k-mesh is shifted to leave out the zone's centre, so states at a band's very edge aren't sampled; a negative barrier means that the Fermi level lies in the band, and its size is rough", "in choosing the cells, any more or less O than a stoichiometric face has was priced at whichever end of the semiconductor's range of chemical potentials favours it least"], "caution": "Some of these results are doubtful; see the notes after them.", "electron_barrier_eV": -0.13, "hole_barrier_eV": 4.32, "hse06_band_gap_eV": 4.19, "interface_energy_J_per_m2": -3.96, "interface_energy_with_no_reservoir_J_per_m2": -2.13, "values_are": "means over the cells", "cells_without_a_result": 0, "barrier_standard_error_eV": 0.27, "barrier_standard_error_is": "from the 0.27 eV by which such a contact's cells usually scatter", "chemical_potentials_against_the_elements_eV": {"Ga": -2.61, "O": -1.74, "Mg": -0.12, "La": -0.23}, "cells": [{"contact_face": "(100)", "contact_strains_percent": [-1.4, -2.3], "area_angstrom2": 74.5, "formula": "Ga65La12Mg20O107", "electron_barrier_eV": -0.13, "hole_barrier_eV": 4.32, "interface_energy_J_per_m2": -3.96, "rough_electron_barriers_at_the_semiconductors_upper_and_lower_faces_from_the_field_in_its_middle_eV": [-0.2, -0.07], "k_mesh": [4, 2, 1], "largest_force_eV_per_angstrom": 0.116, "relaxation_settled": true, "thickest_mixed_layer_angstrom": 2.2, "contact_atoms": 32, "contact_atoms_over_3.6_angstrom_from_the_semiconductors": 7, "structure_from_the_learned_potential": {"lattice_angstrom": [[-6.077, 0.0, 0.0], [0.0, -12.256, 0.0], [0.29, -5.722, 35.457]], "species": ["La", "La", "O", "O", "O", "O", "O", "O", "O", "Mg", "Mg", "Mg", "Mg", "La", "La", "Ga", "O", "O", "O", "O", "Ga", "Ga", "Ga", "Ga", "O", "O", "Ga", "Ga", "Ga", "Ga", "O", "O", "O", "O", "O", "O", "O", "O", "Ga", "Ga", "Ga", "Ga", "O", "O", "O", "O", "Ga", "Ga", "Ga", "Ga", "O", "O", "O", "O", "O", "O", "O", "O", "Ga", "Ga", "Ga", "Ga", "O", "O", "O", "O", "Ga", "Ga", "Ga", "Ga", "O", "O", "O", "O", "O", "O", "O", "O", "Ga", "Ga", "Ga", "Ga", "O", "O", "O", "O", "Ga", "Ga", "Ga", "Ga", "O", "O", "O", "O", "O", "O", "O", "O", "Ga", "Ga", "Ga", "Ga", "O", "O", "O", "O", "Ga", "Ga", "Ga", "Ga", "O", "O", "O", "O", "O", "O", "O", "O", "Ga", "Ga", "Ga", "Ga", "O", "O", "O", "O", "Ga", "Ga", "Ga", "Ga", "O", "O", "O", "O", "O", "O", "O", "O", "Ga", "Ga", "Ga", "Ga", "O", "O", "O", "O", "Ga", "Ga", "Ga", "Ga", "O", "O", "O", "O", "O", "O", "O", "O", "Ga", "Ga", "Ga", "Ga", "O", "O", "O", "O", "Ga", "Ga", "Ga", "Ga", "O", "O", "O", "O", "O", "O", "O", "O", "La", "La", "Mg", "Mg", "Mg", "Mg", "O", "O", "La", "La", "Mg", "Mg", "Mg", "Mg", "La", "La", "Mg", "Mg", "Mg", "Mg", "La", "La", "Mg", "Mg", "Mg", "Mg"], "cartesian_positions_angstrom": [[-5.754, -11.056, -14.677], [-5.775, -5.06, -14.632], [-5.443, -2.799, -14.441], [-5.822, -8.765, -14.43], [-4.062, -0.268, -14.004], [-1.609, -6.307, -14.039], [-1.332, -0.189, -13.882], [-2.302, -3.262, -13.901], [-2.721, -9.354, -13.9], [-4.202, -8.038, -13.589], [-3.884, -2.155, -13.469], [-0.843, -2.022, -13.436], [-1.234, -8.108, -13.304], [-2.841, -11.189, -12.406], [-2.442, -5.032, -12.256], [-5.27, -6.332, -11.742], [-0.49, -2.418, -11.508], [-3.504, -2.458, -11.477], [-4.582, -12.174, -10.735], [-1.611, -12.209, -10.655], [-5.022, -1.762, -10.593], [-1.542, -8.616, -10.502], [-1.949, -1.835, -10.469], [-4.633, -8.67, -10.445], [-3.108, -9.897, -10.176], [-0.054, -9.809, -10.074], [-0.01, -11.602, -9.523], [-4.471, -5.747, -9.394], [-1.48, -5.582, -9.397], [-3.055, -11.631, -9.324], [-5.943, -1.418, -8.981], [-2.911, -1.435, -8.903], [-1.505, -7.539, -8.889], [-4.519, -7.622, -8.811], [-6.014, -5.504, -8.138], [-1.478, -11.612, -8.117], [-4.556, -11.608, -8.112], [-3.053, -5.526, -8.052], [-6.058, -7.457, -7.446], [-3.012, -7.463, -7.431], [-4.6, -1.292, -7.446], [-1.552, -1.29, -7.413], [-1.503, -3.224, -7.294], [-4.548, -3.207, -7.289], [-3.005, -9.374, -7.218], [-6.058, -9.348, -7.177], [-6.058, -4.158, -6.818], [-3.033, -4.138, -6.8], [-1.487, -10.285, -6.767], [-4.537, -10.264, -6.768], [-4.544, -7.103, -6.285], [-3.075, -0.972, -6.306], [-1.496, -7.091, -6.296], [-0.03, -0.979, -6.311], [-4.554, -10.798, -5.043], [-3.036, -4.609, -5.057], [-1.517, -10.807, -5.04], [0.002, -4.615, -5.068], [-4.557, -7.505, -4.484], [-3.038, -1.377, -4.484], [-1.519, -7.505, -4.484], [0.0, -1.377, -4.484], [-4.557, -2.371, -4.196], [-3.038, -8.498, -4.196], [-1.519, -2.371, -4.196], [0.0, -8.498, -4.196], [-4.557, -4.28, -3.866], [-3.038, -10.408, -3.866], [-1.519, -4.28, -3.866], [0.0, -10.408, -3.866], [-4.557, -6.171, -3.178], [-3.038, -0.043, -3.178], [-1.519, -6.171, -3.178], [0.0, -0.043, -3.178], [-4.557, -10.242, -2.462], [-3.038, -4.115, -2.462], [-1.519, -10.242, -2.462], [0.0, -4.115, -2.462], [-4.557, -12.133, -1.775], [-3.038, -6.005, -1.775], [-1.519, -12.133, -1.775], [0.0, -6.005, -1.775], [-4.557, -1.787, -1.445], [-3.038, -7.915, -1.445], [-1.519, -1.787, -1.445], [0.0, -7.915, -1.445], [-4.557, -8.908, -1.156], [-3.038, -2.78, -1.156], [-1.519, -8.908, -1.156], [0.0, -2.78, -1.156], [-4.557, -5.652, -0.616], [-3.038, -11.78, -0.616], [-1.519, -5.652, -0.616], [0.0, -11.78, -0.616], [-4.557, -9.376, 0.616], [-3.038, -3.248, 0.616], [-1.519, -9.376, 0.616], [0.0, -3.248, 0.616], [-4.557, -6.119, 1.156], [-3.038, -12.247, 1.156], [-1.519, -6.119, 1.156], [0.0, -12.247, 1.156], [-4.557, -0.985, 1.445], [-3.038, -7.113, 1.445], [-1.519, -0.985, 1.445], [0.0, -7.113, 1.445], [-4.557, -2.894, 1.775], [-3.038, -9.022, 1.775], [-1.519, -2.894, 1.775], [0.0, -9.022, 1.775], [-4.557, -4.785, 2.462], [-3.038, -10.913, 2.462], [-1.519, -4.785, 2.462], [0.0, -10.913, 2.462], [-4.557, -8.857, 3.178], [-3.038, -2.729, 3.178], [-1.519, -8.857, 3.178], [0.0, -2.729, 3.178], [-4.557, -10.747, 3.866], [-3.038, -4.619, 3.866], [-1.519, -10.747, 3.866], [0.0, -4.619, 3.866], [-4.557, -0.401, 4.196], [-3.038, -6.529, 4.196], [-1.519, -0.401, 4.196], [0.0, -6.529, 4.196], [-4.557, -7.522, 4.484], [-3.038, -1.394, 4.484], [-1.519, -7.522, 4.484], [0.0, -1.394, 4.484], [-4.557, -4.261, 5.064], [-3.038, -10.383, 5.066], [-1.519, -4.256, 5.066], [-0.0, -10.388, 5.064], [-4.553, -7.989, 6.273], [-3.041, -1.858, 6.283], [-1.516, -7.984, 6.283], [-0.006, -1.862, 6.274], [-0.001, -10.847, 6.817], [-4.553, -4.717, 6.818], [-1.517, -4.712, 6.82], [-3.037, -10.842, 6.819], [-1.524, -11.836, 7.198], [-3.031, -5.706, 7.199], [-4.554, -11.836, 7.208], [-0.0, -5.706, 7.209], [-3.029, -7.631, 7.384], [-4.556, -1.51, 7.383], [-0.001, -7.636, 7.383], [-1.53, -1.505, 7.385], [-6.07, -9.504, 8.157], [-4.563, -3.376, 8.16], [-3.028, -9.509, 8.177], [-1.527, -3.381, 8.179], [-4.544, -7.443, 8.795], [-0.009, -1.317, 8.794], [-3.024, -1.344, 8.903], [-1.53, -7.472, 8.901], [-4.546, -9.276, 9.459], [-0.007, -3.146, 9.462], [-1.518, -9.296, 9.665], [-3.036, -3.165, 9.671], [-4.533, -11.225, 9.942], [-0.024, -5.095, 9.944], [-1.473, -11.202, 9.953], [-3.079, -5.072, 9.955], [-4.56, -6.142, 10.045], [-6.071, -0.02, 10.048], [-2.97, -12.23, 10.112], [-1.585, -6.103, 10.11], [-6.0, -9.004, 10.8], [-4.63, -2.877, 10.807], [-1.444, -2.905, 10.879], [-3.108, -9.037, 10.875], [-4.688, -6.561, 11.862], [-5.94, -0.438, 11.865], [-2.996, -0.35, 11.951], [-1.555, -6.483, 11.951], [-4.768, -10.576, 12.316], [-5.873, -4.444, 12.318], [-1.435, -1.528, 12.427], [-3.122, -7.658, 12.407], [-0.145, -7.764, 12.456], [-4.4, -1.636, 12.475], [-0.271, -9.414, 13.562], [-4.282, -3.3, 13.572], [-1.965, -10.8, 14.334], [-2.613, -4.691, 14.366], [-5.461, -2.948, 15.267], [-5.198, -9.047, 15.262], [-5.163, 0.004, 15.5], [-5.517, -6.117, 15.546], [-2.223, -1.444, 16.4], [-2.38, -7.549, 16.571], [-3.75, -10.639, 17.504], [-3.897, -4.516, 17.55], [-0.716, -10.66, 17.503], [-0.864, -4.528, 17.574], [-5.346, -1.473, 18.622], [-5.245, -7.677, 18.642], [-2.379, 0.092, 19.701], [-2.338, -6.043, 19.912], [-2.231, -9.108, 19.552], [-2.369, -2.898, 19.544]]}, "structure_relaxed_in_r2scan": {"lattice_angstrom": [[-6.077, 0.0, 0.0], [0.0, -12.256, 0.0], [0.278, -5.646, 35.671]], "species": ["La", "La", "O", "O", "O", "O", "O", "O", "O", "Mg", "Mg", "Mg", "Mg", "La", "La", "Ga", "O", "O", "O", "O", "Ga", "Ga", "Ga", "Ga", "O", "O", "Ga", "Ga", "Ga", "Ga", "O", "O", "O", "O", "O", "O", "O", "O", "Ga", "Ga", "Ga", "Ga", "O", "O", "O", "O", "Ga", "Ga", "Ga", "Ga", "O", "O", "O", "O", "O", "O", "O", "O", "Ga", "Ga", "Ga", "Ga", "O", "O", "O", "O", "Ga", "Ga", "Ga", "Ga", "O", "O", "O", "O", "O", "O", "O", "O", "Ga", "Ga", "Ga", "Ga", "O", "O", "O", "O", "Ga", "Ga", "Ga", "Ga", "O", "O", "O", "O", "O", "O", "O", "O", "Ga", "Ga", "Ga", "Ga", "O", "O", "O", "O", "Ga", "Ga", "Ga", "Ga", "O", "O", "O", "O", "O", "O", "O", "O", "Ga", "Ga", "Ga", "Ga", "O", "O", "O", "O", "Ga", "Ga", "Ga", "Ga", "O", "O", "O", "O", "O", "O", "O", "O", "Ga", "Ga", "Ga", "Ga", "O", "O", "O", "O", "Ga", "Ga", "Ga", "Ga", "O", "O", "O", "O", "O", "O", "O", "O", "Ga", "Ga", "Ga", "Ga", "O", "O", "O", "O", "Ga", "Ga", "Ga", "Ga", "O", "O", "O", "O", "O", "O", "O", "O", "La", "La", "Mg", "Mg", "Mg", "Mg", "O", "O", "La", "La", "Mg", "Mg", "Mg", "Mg", "La", "La", "Mg", "Mg", "Mg", "Mg", "La", "La", "Mg", "Mg", "Mg", "Mg"], "cartesian_positions_angstrom": [[-5.793, -11.018, -14.628], [-5.817, -5.084, -14.69], [-5.501, -2.782, -14.5], [-5.841, -8.72, -14.403], [-4.091, -0.249, -14.008], [-1.667, -6.336, -13.998], [-1.372, -0.17, -13.859], [-2.378, -3.24, -13.903], [-2.75, -9.33, -13.856], [-4.212, -7.974, -13.577], [-3.954, -2.139, -13.492], [-0.897, -2.02, -13.455], [-1.24, -8.112, -13.251], [-2.909, -11.188, -12.413], [-2.463, -4.98, -12.291], [-5.391, -6.248, -11.667], [-0.565, -2.388, -11.52], [-3.587, -2.403, -11.49], [-4.643, -12.185, -10.69], [-1.672, -12.228, -10.617], [-5.119, -1.779, -10.599], [-1.564, -8.65, -10.496], [-2.047, -1.875, -10.465], [-4.67, -8.677, -10.438], [-3.129, -9.906, -10.126], [-0.083, -9.822, -9.999], [-0.049, -11.62, -9.52], [-4.41, -5.755, -9.424], [-1.415, -5.632, -9.497], [-3.085, -11.642, -9.32], [-5.949, -1.418, -8.918], [-2.932, -1.424, -8.834], [-1.506, -7.56, -8.839], [-4.505, -7.633, -8.768], [-6.004, -5.506, -8.136], [-1.49, -11.606, -8.084], [-4.558, -11.599, -8.071], [-3.045, -5.534, -8.018], [-6.05, -7.437, -7.46], [-3.001, -7.435, -7.43], [-4.579, -1.287, -7.445], [-1.534, -1.284, -7.411], [-1.496, -3.206, -7.204], [-4.542, -3.196, -7.21], [-3.003, -9.343, -7.117], [-6.056, -9.323, -7.09], [-6.053, -4.174, -6.83], [-3.025, -4.152, -6.805], [-1.485, -10.283, -6.768], [-4.535, -10.262, -6.767], [-4.545, -7.08, -6.252], [-3.058, -0.947, -6.271], [-1.485, -7.068, -6.263], [-0.014, -0.954, -6.28], [-4.554, -10.776, -5.014], [-3.034, -4.598, -5.027], [-1.515, -10.784, -5.012], [0.004, -4.604, -5.043], [-4.557, -7.505, -4.484], [-3.038, -1.377, -4.484], [-1.519, -7.505, -4.484], [0.0, -1.377, -4.484], [-4.557, -2.371, -4.196], [-3.038, -8.498, -4.196], [-1.519, -2.371, -4.196], [0.0, -8.498, -4.196], [-4.557, -4.28, -3.866], [-3.038, -10.408, -3.866], [-1.519, -4.28, -3.866], [0.0, -10.408, -3.866], [-4.557, -6.171, -3.178], [-3.038, -0.043, -3.178], [-1.519, -6.171, -3.178], [0.0, -0.043, -3.178], [-4.557, -10.242, -2.462], [-3.038, -4.115, -2.462], [-1.519, -10.242, -2.462], [0.0, -4.115, -2.462], [-4.557, -12.133, -1.775], [-3.038, -6.005, -1.775], [-1.519, -12.133, -1.775], [0.0, -6.005, -1.775], [-4.557, -1.787, -1.445], [-3.038, -7.915, -1.445], [-1.519, -1.787, -1.445], [0.0, -7.915, -1.445], [-4.557, -8.908, -1.156], [-3.038, -2.78, -1.156], [-1.519, -8.908, -1.156], [0.0, -2.78, -1.156], [-4.557, -5.652, -0.616], [-3.038, -11.78, -0.616], [-1.519, -5.652, -0.616], [0.0, -11.78, -0.616], [-4.557, -9.376, 0.616], [-3.038, -3.248, 0.616], [-1.519, -9.376, 0.616], [0.0, -3.248, 0.616], [-4.557, -6.119, 1.156], [-3.038, -12.247, 1.156], [-1.519, -6.119, 1.156], [0.0, -12.247, 1.156], [-4.557, -0.985, 1.445], [-3.038, -7.113, 1.445], [-1.519, -0.985, 1.445], [0.0, -7.113, 1.445], [-4.557, -2.894, 1.775], [-3.038, -9.022, 1.775], [-1.519, -2.894, 1.775], [0.0, -9.022, 1.775], [-4.557, -4.785, 2.462], [-3.038, -10.913, 2.462], [-1.519, -4.785, 2.462], [0.0, -10.913, 2.462], [-4.557, -8.857, 3.178], [-3.038, -2.729, 3.178], [-1.519, -8.857, 3.178], [0.0, -2.729, 3.178], [-4.557, -10.747, 3.866], [-3.038, -4.619, 3.866], [-1.519, -10.747, 3.866], [0.0, -4.619, 3.866], [-4.557, -0.401, 4.196], [-3.038, -6.529, 4.196], [-1.519, -0.401, 4.196], [0.0, -6.529, 4.196], [-4.557, -7.522, 4.484], [-3.038, -1.394, 4.484], [-1.519, -7.522, 4.484], [0.0, -1.394, 4.484], [-4.558, -4.281, 5.036], [-3.038, -10.402, 5.037], [-1.518, -4.274, 5.037], [0.001, -10.409, 5.037], [-4.552, -8.001, 6.248], [-3.034, -1.882, 6.251], [-1.52, -8.009, 6.251], [-0.003, -1.873, 6.248], [0.005, -10.866, 6.817], [-4.56, -4.74, 6.817], [-1.518, -4.724, 6.818], [-3.036, -10.851, 6.819], [-1.522, -11.862, 7.115], [-3.032, -5.734, 7.115], [-4.547, -11.869, 7.134], [-0.008, -5.741, 7.133], [-3.031, -7.661, 7.394], [-4.549, -1.546, 7.389], [-0.004, -7.673, 7.39], [-1.523, -1.532, 7.393], [-6.05, -9.522, 8.113], [-4.58, -3.394, 8.109], [-3.046, -9.523, 8.143], [-1.508, -3.396, 8.144], [-4.552, -7.447, 8.782], [0.001, -1.321, 8.781], [-3.022, -1.376, 8.831], [-1.528, -7.504, 8.832], [-4.566, -9.287, 9.488], [0.016, -3.163, 9.485], [-1.55, -9.314, 9.705], [-2.996, -3.188, 9.702], [-4.535, -11.231, 9.908], [-0.015, -5.106, 9.906], [-1.492, -11.228, 9.865], [-3.056, -5.1, 9.868], [-4.551, -6.141, 10.064], [-6.074, -0.013, 10.058], [-2.988, -12.258, 10.051], [-1.562, -6.132, 10.053], [-6.031, -9.054, 10.762], [-4.594, -2.93, 10.753], [-1.422, -2.898, 10.84], [-3.126, -9.025, 10.84], [-4.713, -6.597, 11.846], [-5.909, -0.47, 11.839], [-3.014, -0.445, 11.832], [-1.536, -6.571, 11.837], [-4.612, -10.65, 12.391], [-6.025, -4.519, 12.387], [-1.437, -1.418, 12.529], [-3.111, -7.567, 12.519], [-0.154, -7.851, 12.414], [-4.397, -1.735, 12.384], [-0.08, -9.452, 13.573], [-4.488, -3.319, 13.57], [-1.832, -10.594, 14.68], [-2.748, -4.476, 14.689], [-5.526, -2.916, 15.326], [-5.121, -9.002, 15.319], [-5.063, 0.027, 15.57], [-5.62, -6.083, 15.601], [-2.141, -1.372, 16.474], [-2.421, -7.513, 16.572], [-3.756, -10.56, 17.667], [-3.944, -4.484, 17.761], [-0.702, -10.642, 17.747], [-0.926, -4.47, 17.762], [-5.329, -1.407, 18.801], [-5.324, -7.626, 18.823], [-2.4, 0.178, 19.9], [-2.376, -5.924, 20.132], [-2.27, -9.06, 19.749], [-2.389, -2.827, 19.777]]}}], "notes_on_the_results": {"notes": ["in cell 1 one or more of the contact's atoms have at least four O neighbours, as in their oxide, which the mixed layer's thickness can miss; the barrier is that of this reacted interface", "in cell 1 the two interfaces together hold much more O than the semiconductor's formula gives, as the search could add and remove atoms; a real contact with less O to draw on could have another barrier", "at electron barriers under 0.31 eV the Fermi level is inside r²SCAN's own conduction band, whose electrons may hold the barrier up", "in its cell the two crystals have mixed, so the interface isn't abrupt: the barrier there is that of the mixed layer found, and not of the contact's own crystal and face, and the interface energy includes the heat of that reaction, as far as this thin cell and short search let it go", "the search could add or remove atoms at the chemical potentials given, as if from a reservoir, and the interface energy includes what that gained; had the two crystals been their only source, with pure elements left over, the same cells would give −2.13 J/m², or less if those elements reacted in turn", "the valence edge is the highest level on the k-mesh, without spin–orbit coupling, so the gap and the hole barrier may be a little over this method's converged values"]}, "run_times": ["structure search with the learned potential PET-MAD (204 atoms): 722 s on 16 vCPUs (AMD EPYC).", "r²SCAN relaxation (204 atoms): 806 s on 16 vCPUs (Intel Xeon).", "r²SCAN single point (204 atoms): 605 s on 16 vCPUs (Intel Xeon)."]}